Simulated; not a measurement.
{"compound": "Hf(C5H5)2(Me)Cl", "formula": "C11H13ClHf", "g_per_mol": 359.2, "ligands_with_charges_guessed_from_their_bond_lengths": {"C5H5": "c1cc[cH-]c1, bound by 5 C in the start", "Me": "[CH3-], bound by 1 C in the start", "Cl": "[Cl-], bound by 1 Cl in the start"}, "crystal": "This packing is hypothetical. The start is the measured structure of Zr(C5H5)2(Me)Cl (at 173 K, Aaron J. Rossini et al., 2010, doi:10.1021/ja107749b; COD 4103713), with its Zr replaced by Hf. A real crystal of the compound, if there is one, may pack or join in another way, which would probably make it less volatile. Some of its sites were disordered, and only one of each was kept. As it's used here, it's in P2_1/c and is made of molecules, with 4 C11H13ClHf in a primitive cell.", "method": "Plane-wave PAW DFT in VASP 6.6.1, at 520 eV, without spin–orbit coupling. rev-vdW-DF2 relaxed the crystal, with its cell and in its starting symmetry unless a mode at Γ proved clearly unstable, and the free molecule. r²SCAN-D4, r²SCAN+rVV10 and, in all but the dearest crystals, PBE0-D4 are single points on those structures. The compound is taken to stay this crystal and to evaporate whole: melting, other crystal forms, the loss of a ligand and decomposition weren't calculated, so a value doesn't show that it can be sublimed. Each molecule is in a cube that keeps it over 9 Å from its images, with a dipole correction. The crystal's k-mesh is 3×2×2 for its energies, in a primitive cell of 6.7×11.7×13.4 Å, and repeats over at least 10.5 Å for its relaxation. PBE0's exact exchange is cut off at 7 Å in both phases. No larger or smaller molecule was tried in the vapour. Its vibrations weren't calculated, so it has no vapour pressure, and the crystal's stability is untested.", "known_errors": ["In a check against measurements, rev-vdW-DF2 met our marks for enthalpies and temperatures, but missed our mark for changes between like compounds. They're mostly halides, carbonyls, cyclopentadienyls and β-diketonates, with no amide or alkoxide. Some vibrations, single points and gases' shapes were redone after its first scores.", "On 69 measured crystals the enthalpy's mean error was 13% in rev-vdW-DF2, 13% in r²SCAN-D4, 19% in r²SCAN+rVV10 and 11% in PBE0-D4, with biases of +8%, +3%, +17% and +3%. Part of that is the measurements', as two of one compound differ by 13% on average, in the 39 that have several. In rev-vdW-DF2 the change between 92 like pairs was off by 14 kJ/mol (81% of its mean size), with the right sign in 40 of the 53 changes of 10 kJ/mol or more.", "On 29, the kelvins at which a measured pressure is reached were off by 8%, 12%, 8% and 12%, in that order of methods, and the pressures by a mean 1.0, 1.6, 1.0 and 1.7 powers of ten. For the 16 metal-organics, hypothetical packings included, log10 of the calculated pressure over the measured one averaged +1.2, +1.9, +0.1 and +2.4, and 9 M(acac)3's entropies of sublimation were 12 to 20% too high, which r²SCAN+rVV10's high enthalpies offset.", "Hypothetical packings were off by 24% in 25 enthalpies and 15% in 6 temperatures, in rev-vdW-DF2. The worst temperature, ZrBr4's, was off by -44%.", "A second DFT program, our DFT code, repeated 44 early crystals' static energies on the same structures. It differed by a mean 1.5% in r²SCAN+rVV10, but was always lower in rev-vdW-DF2: by 4 to 7% for compounds with carbon, and by up to 18% for halides.", "In small crystals, 680 eV (six tested) or finer grids (five) moved the static energies by 0.6% at most. Another 3 Å on the least vacuum and the mesh's least repeat (eleven) moved them by up to 0.3%, or 2% in SbI3. A larger cell for the vibrations moved six crystals' entropies by up to 1.6%, and their lowest optical modes by up to 7%, but in 39 whose first cell had forces of over 0.04 eV/Å it moved the entropy by up to 6%, and in 17 of those a low mode by 10 to 58%. ", "For a random 30 early molecules of over 35 atoms, a longer search of the gas's shapes, from another seed, gained at most 0.6 kJ/mol (0.3% of the static energy). "], "spin": {"net_unpaired_electrons": "0", "about": "No other spin of the crystal's own molecule was calculated."}, "sublimation": [{"change": "Hf(C5H5)2(Me)Cl, crystal → Hf(C5H5)2(Me)Cl, gas", "static_energy_kJ_per_mol": {"rev-vdW-DF2": 104.1, "r²SCAN-D4": 89.2, "r²SCAN+rVV10": 106.9, "PBE0-D4": 88.6, "range": "18.3 kJ/mol, 19% of their mean size"}, "enthalpy_at_298_K_kJ_per_mol_guessed_as_2RT_less": {"rev-vdW-DF2": 99.2, "r²SCAN-D4": 84.2, "r²SCAN+rVV10": 101.9, "PBE0-D4": 83.6, "range": "18.3 kJ/mol, 20% of their mean size"}}], "parts_of_the_first_static_energy_kJ_per_mol": {"parting_the_rigid_molecules_in_rev-vdW-DF2": 109.6, "their_relaxing_in_the_gas_in_rev-vdW-DF2": -5.5, "the_D4_term_of_r²SCAN-D4": 50.4, "the_D4_term_of_PBE0-D4": 86.3}, "in_rev-vdW-DF2": {"mean_bonds_Å": {"relaxed_crystal": {"Hf–Cl": 2.427, "Hf–C": 2.48}, "gas": {"Hf–Cl": 2.394, "Hf–C": 2.486}}, "crystal": {"density_g_per_cm3": 2.277, "short_contacts_between_molecules_Å": {"H···H": 2.13, "C···H": 2.7, "Cl···H": 2.89}, "space_group": "P2_1/c", "hall_symbol": "-P 2ybc", "cell_Å_and_degrees": [6.687, 11.678, 14.797, 90.0, 114.951, 90.0], "fractional_sites": "Hf 0.1815 0.3011 0.1345; Cl 0.8313 0.4018 0.0679; C 0.0736 0.1663 0.2128; C 0.2977 0.4841 0.2318; C 0.4555 0.4563 0.1943; C 0.3087 0.4000 0.3027; C 0.5691 0.3557 0.2448; C 0.4764 0.3202 0.3106; C 0.0366 0.1566 0.9958; C 0.2506 0.1183 0.0621; C 0.0606 0.2615 0.9532; C 0.4061 0.1998 0.0602; C 0.2883 0.2898 0.9940; H 0.0183 0.2095 0.2647; H 0.1994 0.1031 0.2571; H 0.9341 0.1173 0.1577; H 0.1810 0.5547 0.2083; H 0.4857 0.5031 0.1376; H 0.2047 0.3957 0.3428; H 0.7042 0.3149 0.2344; H 0.5245 0.2455 0.3593; H 0.8811 0.1151 0.9827; H 0.2892 0.0415 0.1080; H 0.9268 0.3145 0.9025; H 0.5843 0.1944 0.1013; H 0.3600 0.3656 0.9766"}, "gas": {"Hf(C5H5)2(Me)Cl": {"search": "The learned potential OrbMol-v2 relaxed 16 shaken starts, with any groups turned, and no other isomer tried. DFT relaxed the shape that it has in the crystal's start, and the potential's lowest. They ended within 0.3 kJ/mol. One ring was then turned halfway to its next atom and it was relaxed again, which gained under 0.3 kJ/mol, if anything.", "ligand_atoms_at_bonding_distance": "Hf has 11 C and 1 Cl", "dipole_D": 3.24, "structure_Å": "Hf -0.053 -0.052 -0.098; Cl 1.864 -0.851 -1.289; C -1.601 -0.787 -1.559; C 0.320 2.048 -1.432; C 1.076 2.185 -0.236; C -1.053 2.038 -1.083; C 0.171 2.252 0.851; C -1.150 2.151 0.329; C -0.358 -2.326 0.964; C -1.499 -1.551 1.312; C 0.774 -1.745 1.584; C -1.067 -0.485 2.139; C 0.347 -0.594 2.294; H -1.374 -0.387 -2.563; H -2.644 -0.509 -1.326; H -1.563 -1.888 -1.622; H 0.729 1.928 -2.432; H 2.162 2.197 -0.169; H -1.887 1.944 -1.772; H 0.437 2.363 1.899; H -2.073 2.176 0.905; H -0.350 -3.191 0.305; H -2.519 -1.738 0.989; H 1.800 -2.086 1.481; H -1.701 0.279 2.582; H 0.982 0.065 2.882"}}}, "run_times": ["r²SCAN single point on a molecule, to choose its spin, in VASP (26 atoms): 47 s on 16 vCPUs (AMD EPYC).", "rev-vdW-DF2 relaxation of a crystal and its cell in VASP (104 atoms): 870 s on 16 vCPUs (AMD EPYC).", "single points on a crystal, up to r²SCAN+rVV10, in VASP (104 atoms): 630 s on 16 vCPUs (AMD EPYC).", "single points on a crystal, up to PBE0, in VASP (104 atoms): 3,492 s on 32 vCPUs (Intel Xeon).", "rev-vdW-DF2 single point on a molecule in its crystal's shape, in VASP (26 atoms): 86 s on 16 vCPUs (AMD EPYC).", "a search of a molecule's shapes, with the learned potential OrbMol-v2 (26 atoms): 96 s on 8 vCPUs (AMD EPYC).", "rev-vdW-DF2 relaxation of a molecule in VASP, 3 runs (26 atoms): 620 to 2,070 s each on 16 vCPUs (AMD EPYC).", "single points on a molecule, up to r²SCAN+rVV10, in VASP (26 atoms): 223 s on 16 vCPUs (Intel Xeon).", "single points on a molecule, up to PBE0, in VASP (26 atoms): 164 s on 16 vCPUs (AMD EPYC)."]}